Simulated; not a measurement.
{"property": "binding of a point defect to a dislocation", "host": "BAs", "host_structure": "zinc-blende", "dislocation": "30° Shockley partial", "burgers_vector": "1/6⟨112⟩, 1.95 Å long", "line": "⟨110⟩", "glide_plane": "{111}", "core": "B core", "form": "glide set, with its core atoms paired along the line", "defect": "Be in place of B", "series": ["Substitutes for B, and its vacancy, at the 30° Shockley partial (B core) in BAs, by defect", "Be in place of B at the dislocations of BAs, by dislocation"], "definition": "The defect's energy in the perfect crystal less that at its best place found at the core, each over the same cell without it, so that a positive value means attraction. The defect is defined by the atoms added and removed, and may take any shape. The main value has the Fermi level at the middle of each method's own gap, and on each side the charge that HSE06 makes stable there, among those found. The cores' own bands keep their filling.", "cell": "A periodic cell of 576 atoms, 13.5 Å long along the line, has two straight dislocations of opposite sign, joined by a ribbon of intrinsic stacking fault. Each lies 16 Å from the nearest other, and the cell was strained to cancel its mean stress, except along the line. The two cores are chemically unlike, and can carry opposite charges, which shifts each one's electrostatic potential. One dislocation takes the defect.", "method": "Plane-wave PAW DFT in our DFT code, at 0 K, with no vibrations or spin–orbit coupling. Every run has a cutoff of 330 eV (the middle of its fade, and below the program's default for many elements), with our DFT code's larger frozen core for As, and Gaussian smearing of 0.01 eV. r²SCAN relaxed the structures, at its own lattice. The values in HSE06 and a dielectric-dependent r²SCAN hybrid (10.7% exact exchange, which is 1/ε∞ in r²SCAN) are single points on those. Each supercell's energy follows our DFT code's search for lower electronic states, magnetic ones included. The reference is a perfect supercell of 576 atoms with the same length along the line. Forces are under 0.02 eV/Å, at the k-point (¼, ¼, ¼). Charged cells have Kumagai and Oba's correction, with r²SCAN's static permittivity (a mean of 9.4), and the two cells are aligned by the potential at the atoms farthest from the cores. A charge counts only where our own test finds its carriers bound to the defect, and not spread through the cell or along a core. A carrier that only a hybrid's own relaxation would trap is missed.", "search": "At the core the learned potential PET-MAD made 62 relaxations, from unlike sites and from random leaps. At each charge of the main search another learned potential relaxed 40 starts. DFT relaxed 14 structures: the lowest of those and some sites picked for their strain or bonding, and at other charges its own lowest and some with a bond opened. The perfect crystal was searched likewise, with 3 in DFT.", "known_errors": "This kind of calculation missed its small check against measurements. In Si, r²SCAN binds neutral O 44% and neutral B 90% more strongly than measured, and neutral Au 53% more weakly, though measurements average over sites. A weaker check of sites, mostly against images of nitride alloys, passed with 9 of 10: in eight cases in GaN, AlN and diamond (four from one experiment) r²SCAN puts the solute on the observed side of the core, as its size alone would, and in GaN it picks the dislocation that gathers more Al, but not the one that gathers more Mg. Binding energies in other hosts, and the charge levels, are unchecked. In 15 repeats, a cell with 1.8 times the atoms changed r²SCAN's binding by 0.025 eV (3%) on average, and by up to 0.08 eV (20%) for a charged dopant in GaAs. In 5, a longer line changed it by 0.016 eV (1%) on average. In 29 random cases, two searches from different seeds, one twice as wide and neither with exchanges of atoms, gave main values within 0.05 eV in 25. For a vacancy and an interstitial in SiC they differed by 0.6 and 0.7 eV (19 and 66%). In 6 cases the energy at some charge differed by over 0.1 eV, so the other charges and the levels are less sure. On 67 bindings in 14 semiconductors, r²SCAN in VASP differed by 0.024 eV (2%) on average, and at most by 0.18 eV (43%), for Cu in InP. That leaves out five in which VASP ended in another spin state, and those in which it gave no value. In 58 tests of r²SCAN, PBEsol and RPBE on small cells, these settings gave forces within 0.5% of those at 600 eV with the default cores.", "doubts": ["A charged defect's binding here includes the electrostatic potential of a charged line, which depends on the distance to the other core, and in a real crystal on its screening.", "Some of these results are doubtful; see the notes after them."], "charge": {"at_the_core": -1, "in_the_perfect_crystal": -1}, "binding_energy_eV": {"r²SCAN": 0.24, "HSE06": 0.24, "dielectric-dependent r²SCAN hybrid": 0.25}, "agreement": "All find attraction. They span 0.01 eV, or 4% of their mean size.", "by_charge": {"+1": {"r²SCAN at the core": "3 As at 2.07–2.08 Å, 0.0 μB, but not stable while the clean core is neutral, so the core itself may hold these carriers", "r²SCAN in the perfect crystal": "leaves holes in a band"}, "0": {"r²SCAN at the core": "4 As at 2.16–2.21 Å, 1.0 μB", "r²SCAN in the perfect crystal": "leaves holes in a band"}, "−1": {"r²SCAN at the core": "4 As at 2.16–2.22 Å, 0.0 μB", "r²SCAN in the perfect crystal": "4 As at 2.13 Å, 0.0 μB", "binding_eV": {"r²SCAN": 0.24, "HSE06": 0.24}}}, "charge_levels": {"about": "Transitions between the charges that count, in eV above the perfect crystal's valence edge, so with no shallow, hydrogen-like ones. HSE06 has only the charges that r²SCAN makes stable, or nearly so, in or near its gap, at the core or in the crystal. The core's are given only within the window in which the clean core stays neutral, as judged by the clean array's bands and by opening a bond to trap two carriers.", "r²SCAN": {"crystal's_gap": 1.4, "in_the_perfect_crystal": "none found", "window": [0.11, 0.7], "at_the_core": {"0/−1": 0.2}, "binding_eV_with_the_Fermi_level_at_the_window's_ends": [0.33, 0.24]}, "HSE06": {"crystal's_gap": 1.84, "in_the_perfect_crystal": "none found", "window": [0.12, 1.16], "at_the_core": {"0/−1": 0.27}, "binding_eV_with_the_Fermi_level_at_the_window's_ends": [0.39, 0.24]}}, "by_place": {"about": "r²SCAN's binding at each unlike place that it relaxed, with the charge −1 there and in the perfect crystal.", "columns": ["x from the core's middle (Å)", "y", "the clean site's volume (% over the crystal's)", "nearest atoms", "binding (eV)"], "rows": [[1.6, -2.5, 6.6, "4 As at 2.16–2.22 Å", 0.24], [1.6, -2.5, 5.1, "4 As at 2.15–2.22 Å", 0.18], [2.7, 0.3, 3.9, "4 As at 2.16–2.17 Å", 0.12], [-1.4, -2.4, 4.7, "4 As at 2.10–2.24 Å", 0.12], [-8.7, 8.5, 0.0, "4 As at 2.13–2.14 Å", 0.01, "between the dislocations"], [0.1, 0.4, -8.0, "1 B + 3 As at 1.99–2.23 Å", -0.68]]}, "structures_in_r²SCAN": {"about": "Of the main states. Atoms are given in Å from the guest, with z along the line, and at the core y normal to {111}. The crystal's nearest neighbours are 2.07 Å apart. A Löwdin charge depends on its basis, and suits only a comparison of the two places.", "clean_core": {"period_ang": 6.77, "in_6.77_ang_of_line": {"rings_of_3_4_5_or_7_atoms": {"5": 3}, "atoms_without_their_four_usual_neighbours": {"B bonded to 3 As and 1 B": 2}}, "shortest_and_longest_bonds_ang": {"B–As": [2.0, 2.19], "B–B": [1.82, 1.82]}, "least_and_greatest_bond_angle_deg": [87, 130]}, "at_the_core": {"ang_from_the_core's_middle": 2.9, "side": "away from the extra half-plane (stretched)", "clean_site's_Voronoi_volume_percent_over_the_crystal's": 6.6, "clean_site's_neighbours": {"As": 4}, "electron's_potential_energy_at_the_clean_site_over_the_far_atoms'_eV": -0.07, "nearest_atoms": "4 As at 2.16–2.22 Å", "ang_off_its_site": 0.03, "host_atoms_that_moved_over_0.3_bonds": 0, "Lowdin_charge_e": 1.38, "moment_added_to_the_cell_muB": 0.0, "charge_correction_eV": 0.09, "atoms": ["Be 0.00 0.00 0.00", "As 1.03 -0.77 -1.73", "As 1.07 -0.76 1.72", "As 0.19 2.13 0.44", "As -2.07 -0.67 -0.40", "B 1.17 2.77 -1.31", "B -3.08 0.00 1.23", "B 0.08 -0.03 3.38", "B 0.07 -0.04 -3.41", "B 1.00 -2.83 1.63", "B 3.02 -0.08 -1.63", "B -2.03 -2.77 -0.31", "B 0.99 -2.84 -1.79", "B 3.04 -0.08 1.79", "B -1.51 2.97 1.41", "As -1.97 -0.66 3.01", "B 1.35 2.75 2.03", "As 0.31 2.04 -3.10"]}, "in_the_perfect_crystal": {"nearest_atoms": "4 As at 2.13 Å", "ang_off_its_site": 0.0, "host_atoms_that_moved_over_0.3_bonds": 0, "Lowdin_charge_e": 1.38, "moment_added_to_the_cell_muB": 0.0, "charge_correction_eV": 0.09, "atoms": ["Be 0.00 0.00 0.00", "As 1.01 -0.71 1.74", "As 1.01 -0.71 -1.74", "As -2.01 -0.71 0.00", "As 0.00 2.13 0.00", "B 0.02 -0.01 3.40", "B 0.02 -0.01 -3.40", "B -1.98 -2.77 0.00", "B -2.96 -0.01 -1.69", "B -2.96 -0.01 1.69", "B -0.98 2.79 -1.69", "B 1.95 2.79 0.00", "B -0.98 2.79 1.69", "B 2.94 -0.01 -1.71", "B 0.99 -2.77 -1.71", "B 0.99 -2.77 1.71", "B 2.94 -0.01 1.71"]}}, "notes_on_the_results": {"doubts": ["In r²SCAN the clean cell would itself take up charge at that Fermi level, so the neutral line isn't the true reference there."]}, "run_times": ["r²SCAN relaxation of the host alone in the dipole's cell, with a search for lower electronic states, in our DFT code (576 atoms): 33 s on one H100.", "a search of a defect's sites and shapes, with the learned potential PET-MAD, 2 runs (576 atoms): 179 to 208 s each on 16 vCPUs (AMD EPYC).", "r²SCAN relaxation of the defect in the dipole's cell, with a search for lower electronic states, in our DFT code, 14 runs (576 atoms): 21 to 41 s each on one H100.", "relaxations with a learned potential, and not DFT, 6 runs (576 atoms): 4 to 8 s each on one shared H100.", "r²SCAN relaxation of the host after the guest has left, in the dipole's cell, with a search for lower electronic states, in our DFT code (576 atoms): 23 s on one H100.", "HSE06 single point of the defect in the dipole's cell, with a search for lower electronic states, in our DFT code, 2 runs (576 atoms): 34 to 42 s each on one H100.", "HSE06 single point of the host alone in the dipole's cell, with a search for lower electronic states, in our DFT code (576 atoms): 39 s on one H100.", "r²SCAN relaxation of carriers that the clean core traps, in the dipole's cell, with a search for lower electronic states, in our DFT code, 2 runs (576 atoms): 32 to 42 s each on one H100.", "dielectric-dependent r²SCAN hybrid single point of the defect in the dipole's cell, with a search for lower electronic states, in our DFT code (576 atoms): 48 s on one H100.", "dielectric-dependent r²SCAN hybrid single point of the host alone in the dipole's cell, with a search for lower electronic states, in our DFT code (576 atoms): 48 s on one H100.", "r²SCAN relaxation of the host alone in the perfect supercell, with a search for lower electronic states, in our DFT code (576 atoms): 20 s on one H100.", "r²SCAN relaxation of the defect in the perfect supercell, with a search for lower electronic states, in our DFT code, 3 runs (576 atoms): 22 to 42 s each on one H100.", "HSE06 single point of the defect in the perfect supercell, with a search for lower electronic states, in our DFT code (576 atoms): 38 s on one H100.", "HSE06 single point of the host alone in the perfect supercell, with a search for lower electronic states, in our DFT code (576 atoms): 38 s on one H100.", "dielectric-dependent r²SCAN hybrid single point of the defect in the perfect supercell, with a search for lower electronic states, in our DFT code (576 atoms): 51 s on one H100.", "dielectric-dependent r²SCAN hybrid single point of the host alone in the perfect supercell, with a search for lower electronic states, in our DFT code (576 atoms): 47 s on one H100."]}